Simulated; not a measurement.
{"material": "amorphous SiO₂/largely crystalline HfO₂ with an oxide layer of 50% Ce and 50% Po", "family": "dipole layers between amorphous silica and largely crystalline hafnia", "design": {"dopant": "Ce", "codopant": "Po", "share": 50}, "added_cations_1e14_per_cm2": {"Ce": 3.63, "Po": 3.63}, "method": "Learned potentials made this structure. NEP89 quenched the two films, and PET-MAD relaxed them, and then, with every mass set to 25 u, melted the middle of the stack at 5000 K, held it at 3200 K for 4.5 ps, cooled it to 1400 K in 9 ps and then to 100 K, and relaxed it. r²SCAN at 500 eV (PAW, Γ point, dipole correction) then relaxed it for up to 12 steps, towards 0.12 eV/Å. Atoms tagged 0 stayed where the potentials put them, and those tagged 2 moved as one body. The undoped stacks' and crystalline oxides' values were calculated beforehand in the DFT code, with the same PAW files. A threshold shift is the vacuum step of a blank, which is the same stack with a layer of HfO₂, less this stack's.", "check_against_measurements": "This method missed its check: for six elements, differences between mean shifts were 0.32 V off, where 0.25 was allowed and predicting no change gives 0.44. That supports a large change's direction, and not its size. The other quantities are unchecked. No measured shift was compared for Ce. No measured shift was compared for Po.", "limits": "There is no silicon channel, gate metal or fixed charge, and the layer was put at the interface by hand. The potentials have no explicit long-range electrostatics. PET-MAD's energies favour large dipoles more than r²SCAN's do, so it probably exaggerates differences between layers. The slab's free faces can set its gap. The melt's height is fixed by an assumed volume for each oxide, which the added thickness mostly repeats.", "note": "This is one small glass. Its step scatters from glass to glass by 0.6 to 1.2 V, depending on the layer, so only the mean of many is a prediction. A state's shares are as the DFT code divides it among the atoms, and another division would give other shares.", "zero_of_the_shifts": "The blank only adds HfO₂ to HfO₂, which should shift nothing, yet its vacuum step lies 0.26 ± 0.05 V from that of the stack with no layer, for an unknown cause. So the zero of these shifts is unsure by about that much, and those from the blank were mostly more negative than the measured ones.", "threshold_shift_of_all_cells_V": {"mean": -0.741, "standard_error": 0.06, "cells": 122, "mean_from_the_stack_with_no_layer": -0.474}, "r2SCAN": {"vacuum_step_hafnia_less_silica_eV": -0.812, "slab_gap_eV": 1.01, "highest_filled_state_shares": {"Si": 0.0, "O": 0.91, "Hf": 0.03, "Po": 0.01, "Ce": 0.05}, "lowest_empty_state_shares": {"Si": 0.0, "O": 0.05, "Hf": 0.0, "Po": 0.0, "Ce": 0.95}, "threshold_shift_V": -0.607, "largest_force_left_eV_per_angstrom": 0.117, "dopants": {"Ce": {"effective_coordination_number": 5.13, "oxygen_bond_angstrom": 2.239, "share_of_its_oxygens_on_Si": 0.48, "share_of_its_oxygens_on_Hf": 0.62}, "Po": {"effective_coordination_number": 4.05, "oxygen_bond_angstrom": 2.101, "share_of_its_oxygens_on_Si": 0.41, "share_of_its_oxygens_on_Hf": 0.71}}, "Si_O_Si_bridges": 39, "oxygens_on_one_Si": 18, "O_O_bonds": 0}, "structure_from_the_learned_potentials": {"cell_angstrom": [10.5, 10.5, 30.0], "elements": "Si O O Si Si Si Si O O Si Si O Si O O O O O O Si O O Si O O O O Si O Si O Si O O O O O O Si O O O Si O Si O Si Si O Si O Si Si O O Si O O O O O O O Si O Si O O O O O O O O O Hf Hf Hf O O O Hf O Hf O Hf O Hf Hf Hf O O O Hf O O Hf Hf O O Hf Hf O O O Hf O O Hf O O Hf O O O O O Hf Hf O O Hf O O Hf O O Hf Hf O O O O O O O O O O O Hf O O O Po Ce O O Po O O O O Po O O O Ce O O O O O Ce Po O O Ce", "tags": "000110000011010101110110011001011111011101001111100011011110010010101010121212222212222122112112112121211122111211212122112212222111211211211122111111111111111111111111", "positions_angstrom": [[0.76, 0.581, 6.16], [4.452, 4.374, 8.326], [8.65, 3.185, 7.049], [3.123, 3.723, 16.456], [9.834, 4.263, 10.826], [4.683, 7.5, 6.86], [5.706, 1.906, 6.253], [0.191, 9.733, 6.867], [2.17, 0.05, 5.508], [8.631, 1.666, 6.46], [6.414, 6.14, 10.685], [4.939, 6.697, 10.385], [9.533, 9.768, 8.01], [8.551, 9.716, 16.595], [4.379, 6.017, 6.247], [0.329, 3.001, 11.044], [1.183, 1.844, 7.086], [0.026, 10.435, 12.043], [8.551, 3.868, 11.78], [8.724, 0.51, 15.614], [5.341, 3.475, 5.988], [5.752, 10.409, 9.817], [6.941, 3.519, 11.719], [3.704, 10.429, 7.763], [3.813, 7.754, 8.216], [2.18, 1.617, 12.263], [10.466, 5.663, 11.321], [9.352, 4.511, 7.653], [2.787, 3.875, 6.35], [2.691, 7.914, 12.439], [4.206, 8.718, 5.869], [6.698, 9.637, 13.95], [10.187, 9.796, 9.49], [1.116, 7.679, 12.806], [4.526, 2.107, 12.434], [8.091, 10.184, 10.936], [7.197, 1.58, 5.71], [6.014, 10.166, 12.511], [3.192, 4.377, 9.413], [6.377, 4.506, 10.545], [8.646, 0.603, 7.703], [3.429, 3.798, 10.924], [1.56, 3.396, 7.297], [2.054, 3.38, 8.842], [3.568, 7.196, 9.732], [3.347, 6.457, 12.785], [10.268, 6.926, 12.313], [3.396, 2.192, 11.278], [2.893, 8.198, 10.818], [7.62, 7.162, 8.008], [9.89, 1.242, 5.467], [4.726, 0.668, 8.793], [6.655, 0.335, 11.133], [8.099, 1.818, 16.347], [8.622, 8.436, 8.005], [9.611, 9.624, 11.016], [7.325, 6.798, 9.534], [3.732, 1.412, 9.901], [6.252, 3.987, 13.125], [9.582, 4.357, 9.249], [0.354, 4.46, 7.018], [0.711, 3.755, 13.918], [4.675, 0.869, 5.533], [4.265, 4.461, 6.702], [9.478, 8.064, 11.481], [3.661, 10.243, 6.138], [2.627, 5.88, 9.548], [8.454, 5.859, 7.424], [1.528, 4.021, 16.835], [5.608, 1.663, 7.87], [6.345, 3.325, 18.973], [6.298, 7.531, 7.121], [2.536, 3.792, 20.039], [6.585, 1.524, 24.531], [2.808, 0.091, 15.738], [5.147, 1.522, 23.005], [7.634, 8.427, 17.704], [10.402, 5.018, 23.001], [6.259, 10.271, 22.718], [9.03, 5.017, 24.469], [3.733, 6.778, 22.525], [10.397, 1.522, 23.002], [7.875, 5.421, 20.186], [5.145, 8.524, 23.01], [3.731, 10.276, 22.522], [7.732, 10.271, 24.103], [8.992, 3.262, 22.517], [5.02, 6.616, 16.749], [7.735, 6.77, 24.103], [7.736, 3.267, 24.101], [7.767, 0.308, 14.286], [0.528, 10.391, 19.288], [3.774, 8.528, 24.483], [6.322, 2.435, 17.025], [7.724, 9.287, 19.548], [8.985, 6.772, 22.518], [5.937, 10.433, 19.943], [9.295, 10.36, 20.419], [1.333, 8.523, 24.53], [8.862, 6.996, 18.403], [2.482, 6.772, 24.107], [1.968, 7.144, 17.678], [6.268, 3.271, 22.71], [0.666, 5.923, 18.809], [1.064, 8.881, 17.252], [4.51, 10.083, 16.895], [1.019, 3.27, 22.71], [6.591, 5.018, 24.53], [4.592, 6.803, 19.987], [2.97, 9.204, 13.388], [9.715, 6.341, 13.738], [2.484, 3.27, 24.104], [7.555, 1.07, 20.452], [3.668, 5.194, 15.939], [1.012, 6.772, 22.717], [3.654, 10.442, 18.787], [1.01, 10.273, 22.716], [9.501, 6.578, 20.274], [2.48, 10.273, 24.107], [9.026, 8.522, 24.473], [4.948, 5.008, 20.818], [0.188, 5.106, 15.276], [3.775, 1.523, 24.479], [3.74, 3.269, 22.521], [7.714, 5.234, 17.868], [6.26, 6.773, 22.719], [1.339, 5.02, 24.53], [10.396, 8.523, 23.003], [5.151, 5.02, 23.006], [3.298, 2.988, 14.987], [10.045, 1.68, 20.901], [5.178, 8.624, 20.757], [8.982, 10.273, 22.516], [7.134, 6.895, 16.393], [5.128, 1.362, 15.834], [6.586, 8.521, 24.533], [4.938, 1.561, 20.78], [3.644, 6.108, 18.338], [1.333, 1.526, 24.531], [10.332, 4.81, 20.868], [4.437, 3.291, 19.839], [5.337, 6.412, 14.606], [3.779, 5.021, 24.475], [9.025, 1.517, 24.476], [0.783, 3.883, 19.074], [4.181, 4.745, 13.691], [8.957, 3.69, 18.558], [3.505, 8.073, 16.549], [7.372, 6.261, 14.183], [3.966, 3.104, 17.72], [6.94, 6.569, 12.124], [10.279, 0.448, 15.1], [6.308, 4.426, 16.605], [2.272, 9.878, 20.165], [7.57, 8.283, 13.982], [5.421, 9.569, 14.944], [1.17, 6.758, 15.81], [1.227, 9.118, 15.273], [6.827, 1.955, 11.256], [9.061, 5.022, 16.251], [6.074, 6.414, 18.643], [10.113, 8.473, 20.901], [5.973, 0.649, 18.097], [3.934, 0.789, 14.031], [0.191, 1.983, 12.824], [2.588, 7.929, 19.626], [5.633, 8.622, 17.685], [8.139, 3.226, 20.469]]}, "structure_after_r2SCAN": {"cell_angstrom": [10.5, 10.5, 30.0], "elements": "Si O O Si Si Si Si O O Si Si O Si O O O O O O Si O O Si O O O O Si O Si O Si O O O O O O Si O O O Si O Si O Si Si O Si O Si Si O O Si O O O O O O O Si O Si O O O O O O O O O Hf Hf Hf O O O Hf O Hf O Hf O Hf Hf Hf O O O Hf O O Hf Hf O O Hf Hf O O O Hf O O Hf O O Hf O O O O O Hf Hf O O Hf O O Hf O O Hf Hf O O O O O O O O O O O Hf O O O Po Ce O O Po O O O O Po O O O Ce O O O O O Ce Po O O Ce", "tags": "000110000011010101110110011001011111011101001111100011011110010010101010121212222212222122112112112121211122111211212122112212222111211211211122111111111111111111111111", "positions_angstrom": [[0.76, 0.581, 6.16], [4.452, 4.374, 8.326], [8.65, 3.185, 7.049], [3.49, 3.599, 16.2], [10.034, 4.201, 10.769], [4.683, 7.5, 6.86], [5.706, 1.906, 6.253], [0.191, 9.733, 6.867], [2.17, 0.05, 5.508], [8.631, 1.666, 6.46], [6.439, 5.958, 10.583], [4.935, 6.375, 10.213], [9.533, 9.768, 8.01], [9.065, 9.571, 16.306], [4.379, 6.017, 6.247], [0.446, 2.877, 10.923], [1.183, 1.844, 7.086], [0.061, 10.377, 11.979], [8.762, 3.897, 11.771], [9.111, 0.414, 15.378], [5.341, 3.475, 5.988], [5.773, 10.432, 9.812], [7.198, 3.398, 11.644], [3.704, 10.429, 7.763], [3.813, 7.754, 8.216], [2.348, 1.538, 12.239], [10.772, 5.561, 11.24], [9.352, 4.511, 7.653], [2.787, 3.875, 6.35], [2.93, 7.89, 12.372], [4.206, 8.718, 5.869], [7.034, 9.509, 13.777], [10.292, 9.777, 9.432], [1.346, 7.685, 12.671], [4.75, 2.032, 12.188], [8.152, 9.934, 10.795], [7.197, 1.58, 5.71], [6.208, 10.134, 12.452], [3.188, 4.381, 9.401], [6.538, 4.321, 10.463], [8.646, 0.603, 7.703], [3.46, 3.792, 10.91], [1.56, 3.396, 7.297], [2.054, 3.38, 8.842], [3.617, 7.113, 9.678], [3.566, 6.444, 12.735], [10.545, 6.857, 12.183], [3.482, 2.172, 11.21], [3.146, 8.196, 10.777], [7.62, 7.162, 8.008], [9.89, 1.242, 5.467], [4.726, 0.668, 8.793], [6.813, 0.26, 11.039], [8.462, 1.712, 16.088], [8.622, 8.436, 8.005], [9.719, 9.521, 10.936], [7.338, 6.766, 9.53], [3.692, 1.413, 9.815], [6.528, 3.775, 13.078], [9.582, 4.357, 9.249], [0.354, 4.46, 7.018], [0.98, 3.671, 13.713], [4.675, 0.869, 5.533], [4.265, 4.461, 6.702], [9.691, 7.932, 11.336], [3.661, 10.243, 6.138], [2.577, 5.875, 9.515], [8.454, 5.859, 7.424], [1.902, 3.874, 16.573], [5.608, 1.663, 7.87], [6.797, 3.226, 18.643], [6.298, 7.531, 7.121], [2.971, 3.43, 19.695], [7.119, 1.368, 24.196], [3.18, -0.037, 15.62], [5.681, 1.366, 22.67], [8.104, 8.282, 17.427], [10.936, 4.862, 22.666], [6.793, 10.115, 22.383], [9.564, 4.861, 24.134], [4.267, 6.622, 22.191], [10.931, 1.366, 22.667], [8.382, 5.256, 19.911], [5.678, 8.368, 22.676], [4.265, 10.12, 22.188], [8.266, 10.115, 23.768], [9.525, 3.106, 22.183], [5.453, 6.454, 16.549], [8.269, 6.614, 23.768], [8.27, 3.111, 23.766], [8.146, 0.162, 14.065], [1.094, 10.315, 19.027], [4.308, 8.372, 24.148], [6.66, 2.353, 16.715], [8.237, 9.141, 19.243], [9.519, 6.616, 22.184], [6.412, 10.251, 19.589], [9.819, 10.222, 20.085], [1.867, 8.367, 24.195], [9.317, 6.834, 18.101], [3.016, 6.616, 23.773], [2.442, 6.929, 17.454], [6.802, 3.115, 22.375], [1.123, 5.727, 18.519], [1.497, 8.686, 17.141], [4.938, 9.925, 16.665], [1.552, 3.114, 22.375], [7.125, 4.862, 24.196], [5.055, 6.651, 19.751], [3.238, 9.159, 13.319], [10.011, 6.278, 13.611], [3.018, 3.114, 23.769], [8.063, 0.901, 20.075], [4.006, 5.09, 15.724], [1.545, 6.616, 22.382], [4.171, 10.279, 18.607], [1.543, 10.117, 22.382], [10.01, 6.425, 19.955], [3.014, 10.117, 23.772], [9.56, 8.366, 24.138], [5.433, 4.831, 20.518], [0.557, 5.015, 15.085], [4.309, 1.367, 24.144], [4.274, 3.113, 22.187], [8.145, 5.064, 17.651], [6.794, 6.617, 22.385], [1.872, 4.864, 24.195], [10.93, 8.367, 22.668], [5.685, 4.864, 22.671], [3.642, 2.899, 14.717], [10.531, 1.572, 20.551], [5.681, 8.464, 20.47], [9.516, 10.117, 22.181], [7.554, 6.819, 16.1], [5.509, 1.236, 15.506], [7.12, 8.365, 24.198], [5.499, 1.419, 20.467], [4.119, 5.879, 18.121], [1.867, 1.37, 24.197], [10.852, 4.658, 20.566], [4.886, 3.132, 19.566], [5.684, 6.297, 14.459], [4.313, 4.865, 24.14], [9.559, 1.361, 24.141], [1.167, 3.657, 18.824], [4.533, 4.711, 13.469], [9.422, 3.53, 18.28], [3.967, 7.924, 16.398], [7.696, 6.159, 14.01], [4.414, 2.941, 17.382], [6.759, 6.347, 12.082], [10.67, 0.477, 14.874], [6.698, 4.36, 16.32], [2.772, 9.683, 19.925], [7.892, 8.153, 13.641], [5.837, 9.365, 14.842], [1.558, 6.675, 15.594], [1.54, 9.053, 15.192], [7.204, 1.835, 11.192], [9.41, 4.879, 15.984], [6.557, 6.285, 18.393], [10.65, 8.324, 20.551], [6.4, 0.568, 17.77], [4.243, 0.72, 13.852], [0.357, 1.904, 12.726], [3.089, 7.737, 19.374], [6.112, 8.538, 17.559], [8.552, 3.031, 20.197]]}, "run_times": ["melt and quench of 2 cells with the learned potential PET-MAD, 64 runs (168 atoms): 2,161 to 6,933 s each on 4 vCPUs (AMD EPYC, Intel Xeon).", "r²SCAN relaxation, 127 runs (168 atoms): 713 to 6,654 s each on 16 vCPUs (AMD EPYC, Intel Xeon).", "HSE06 single point, 4 runs (168 atoms): 959 to 1,657 s each on 16 vCPUs (AMD EPYC, Intel Xeon).", "r²SCAN relaxation, with no result as it passed its time limit: 21,604 s on 16 vCPUs (Intel Xeon)."]}